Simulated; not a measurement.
{"formula": "La5B4N9", "space_group": "Pbcm", "property": "Seebeck coefficient against doping and temperature", "of": {"carriers": "electrons"}, "method": {"name": "Boltzmann equation at a constant relaxation time, on HSE06's bands without spin–orbit coupling", "program": "The DFT code and BoltzTraP2 26.3.1", "known_error": "In our only tests with gaps over 1 eV in r²SCAN, on three oxides and TiCoSb, whose gaps reach 2.2 eV, it fell short of all 14 measured coefficients, typically by a third. Those tests were with spin–orbit coupling. Our tests had bands that were fitted to HSE06's levels at fewer k-points. Our checks add no k-points between the lines that a note describes, so a value can occasionally be off by several times what they show, above all where many bands cross near an edge, as in a supercell."}, "notes": ["Each mass is that of one parabolic band with as many electrons and the same conductivity or Seebeck coefficient.", "The values without an axis are for grains of all orientations side by side.", "While one sign of carrier conducts, the coefficient depends on how the relaxation time changes with energy, and not on its length. The second set of values has scattering in proportion to the density of states, which in doped crystals missed measurements by more, nearly always falling short, and sometimes had the wrong sign.", "The highest power factor is sought among the dopings of 10¹⁷ to 10²¹ per cm³ that give the coefficient the carriers' own sign, and leave the Fermi level within 0.5 eV of the gap.", "Doping only moves the Fermi level in the static crystal's bands, which is crude at 10²¹ per cm³. Phonon drag and polarons are left out, and whether the crystal can be so doped or so heated isn't calculated.", "The remaining notes are on the crystal's structure and ground state.", "The gap in r²SCAN is typically 20 to 30% too narrow, by our tests."], "caution": "Some of these results are doubtful; see the notes after them.", "values": {"net_doping_per_cm3": [1e+18, 1e+19, 1e+20, 1e+21], "seebeck_coefficient_microvolt_per_K": {"300 K": [-554, -357, -174, -48], "600 K": [-648, -450, -257, -87], "900 K": [-695, -496, -300, -114]}, "seebeck_coefficient_with_scattering_by_density_of_states_microvolt_per_K": {"300 K": [-499, -303, -126, null], "600 K": [-591, -393, -202, -51], "900 K": [-643, -445, -250, -79]}, "seebeck_coefficient_by_axis_microvolt_per_K": {"a": {"300 K": [-518, -323, -171, -51], "600 K": [-667, -470, -282, -97], "900 K": [-715, -517, -320, -124]}, "b": {"300 K": [-560, -363, null, null], "600 K": [-643, -445, -250, null], "900 K": [-683, -485, -288, -98]}, "c": {"300 K": [-557, -360, -172, -55], "600 K": [-649, -451, -257, -97], "900 K": [-699, -501, -305, -123]}}, "conductivity_over_relaxation_time_1e18_per_ohm_m_s": {"300 K": [0.026, 0.26, 2.5, 20], "600 K": [0.023, 0.23, 2.2, 18], "900 K": [0.02, 0.2, 1.9, 16]}, "conductivity_over_relaxation_time_by_axis_1e18_per_ohm_m_s": {"a": {"300 K": [0.0091, 0.088, 0.68, 9.1], "600 K": [0.0076, 0.076, 0.74, 7.7], "900 K": [0.0073, 0.073, 0.72, 6.8]}, "b": {"300 K": [0.032, 0.32, 3.1, 24], "600 K": [0.028, 0.28, 2.7, 20], "900 K": [0.023, 0.23, 2.3, 17]}, "c": {"300 K": [0.037, 0.37, 3.6, 27], "600 K": [0.032, 0.32, 3.1, 26], "900 K": [0.028, 0.28, 2.8, 24]}}, "fermi_level_above_the_conduction_band_bottom_eV": {"300 K": [-0.1, -0.04, 0.03, 0.19], "600 K": [-0.26, -0.14, -0.02, 0.17], "900 K": [-0.45, -0.27, -0.08, 0.15]}, "conductivity_mass_in_electron_masses": {"300 K": [1.1, 1.1, 1.1, 1.4], "600 K": [1.2, 1.2, 1.3, 1.6], "900 K": [1.4, 1.4, 1.5, 1.8]}, "seebeck_mass_in_electron_masses": {"300 K": [1.6, 1.6, 1.6, 1.6], "600 K": [1.7, 1.7, 1.7, 1.5], "900 K": [1.6, 1.6, 1.6, 1.4]}, "highest_power_factor_over_relaxation_time_1e10_W_per_m_K2_s": {"300 K": 8.0, "600 K": 19, "900 K": 25}, "doping_at_that_power_factor_per_cm3": {"300 K": 2e+20, "600 K": 4e+20, "900 K": 5e+20}, "seebeck_coefficient_at_that_power_factor_microvolt_per_K": {"300 K": -119, "600 K": -159, "900 K": -174}, "gap_of_these_bands_eV": 2.17}, "structure": {"cell": {"a": 9.804, "b": 12.632, "c": 7.704}, "sites": [["La", "4c", 0.0101, 0.25, 0], ["La", "4d", 0.0053, 0.0049, 0.25], ["La", "4d", 0.3602, 0.8218, 0.25], ["La", "8e", 0.3456, 0.0853, 0.0035], ["B", "4d", 0.2441, 0.2588, 0.25], ["B", "4d", 0.4336, 0.5855, 0.25], ["B", "8e", 0.2263, 0.6288, 0.094], ["N", "4d", 0.1541, 0.3533, 0.25], ["N", "4d", 0.16, 0.6758, 0.25], ["N", "4d", 0.1785, 0.1533, 0.25], ["N", "4d", 0.3916, 0.2735, 0.25], ["N", "4d", 0.4669, 0.0022, 0.25], ["N", "8e", 0.1426, 0.5865, 0.5392], ["N", "8e", 0.3758, 0.6205, 0.0832]], "relaxed_in": "r²SCAN", "starting_structure": "a calculated one from the Materials Project"}, "ground_state": {"method": "r²SCAN", "program": "dft", "energy_above_hull_meV_per_atom": 3, "magnetic_order": "none"}, "notes_on_the_results": {"notes": ["HSE06's levels were calculated at every k-point. A rough fit to them, from r²SCAN's bands, served only to choose the first of those k-points.", "The bands have a gap of 2.17 eV, against a gap of 1.56 eV in r²SCAN. HSE06 places f bands only roughly, so these results would be unreliable if the narrow f bands of La lay near a band edge, which this calculation doesn't tell.", "These bands leave out spin–orbit coupling, which in so large a cell could need more than the 108 GiB of memory that we gave a run. It would change the coefficient wherever it splits or moves a band's edge. In the DFT code's r²SCAN, the bands have a gap of 1.56 eV with it, and a gap of 1.56 eV without.", "The sums count the calculated bands' states within 1.2 eV of the band edges, with BoltzTraP2's limit on the Fermi function's argument (fd._FD_XMAX) set to 60. For the second set, our script finds the mean squared velocity at each energy in bins of 0.005 meV, on up to eight randomly shifted k-meshes.", "BoltzTraP2 interpolated the bands from 140 k-points that symmetry leaves distinct, and misses further points near the edges by about 3 meV. The crystal's lattice planes lie up to 12.6 Å apart, so each k-point near a band edge was put on a line of 12 across the zone, at right angles to those planes. As a check, the sums were repeated with lines of half as many, and with a Fourier series that is smoother from one line to the next, each time with other random shifts. That changes the given tables of Seebeck coefficients and conductivities by 5% or less, with a coefficient's size taken as at least 86 μV/K and at most 500. Any that it changes by over 5%, or doesn't give, is null, as is an axis's coefficient wherever its conductivity is. So is any mass or power factor that rests on one, or itself changes by over 10%, or whose best doping isn't settled."]}, "run_times": {"this_property": ["r²SCAN single point with band energies, 4 runs (72 atoms, 12 k-points): from 21 s (bands at 5 k-points) to 71 s (bands at 53 k-points) on 16 vCPUs, summing to 3.2 min.", "Gaussian-process model of a hybrid's correction to the bands, 5 runs: 1 to 4 s each on 4 vCPUs (AMD EPYC), summing to 13 s.", "HSE06 single point with band energies, 8 runs (72 atoms, 8 k-points, light settings): from 48 s to 97 s (both of those: bands at 6 k-points) on 32 vCPUs (Intel Xeon), summing to 9.5 min.", "HSE06 single point with band energies, 9 runs (72 atoms, 8 k-points, light settings): from 47 s (bands at 5 k-points) to 6.9 min (bands at 19 k-points) on 32 vCPUs (Intel Xeon), summing to 36 min.", "BoltzTraP2, band interpolation and Boltzmann transport, 3 runs (72 atoms, 27 bands): from 14 s (140 irreducible k-points) to 15 s (80 irreducible k-points) on 4 vCPUs (Intel Xeon), summing to 44 s.", "Together these used 25 vCPU-hours."]}}